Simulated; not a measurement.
{"formula": "Sr2Au3GaAl4", "space_group": "P-4m2", "property": "Mössbauer parameters", "of": {"nucleus": "197Au"}, "method": {"name": "r²SCAN", "program": "dft", "known_error": "Those of linear gold(I) were 11 to 38% too small, and those of square-planar gold(III) up to 1.9 mm/s off, most of all where the measured one is near zero."}, "notes": ["Spin–orbit coupling is left out, which can move the gradients at and beside Au. In our tests it moved some heavy elements' by next to nothing, and Bi's in Bi₂Se₃ by over half.", "The line was fitted to shifts from −1.47 to +2.45 mm/s, so one outside that range may be further off."], "caution": "Some of these results are doubtful; see the notes after them.", "structure": {"cell": {"a": 4.444, "c": 10.707}, "sites": [["Sr", "2g", 0, 0.5, 0.2477], ["Au", "1a", 0, 0, 0], ["Au", "2g", 0, 0.5, 0.6275], ["Ga", "1b", 0.5, 0.5, 0], ["Al", "1c", 0.5, 0.5, 0.5], ["Al", "1d", 0, 0, 0.5], ["Al", "2g", 0, 0.5, 0.8673]], "relaxed_in": "r²SCAN", "starting_structure": "a calculated one from the Alexandria database"}, "values": {"sites": {"Au1": {"isomer_shift_mm_per_s": null, "quadrupole_splitting_mm_per_s": -0.95, "Vzz_1e21_V_per_m2": -9.0, "asymmetry": 0, "Vzz_axis": "along c"}, "Au2": {"isomer_shift_mm_per_s": null, "quadrupole_splitting_mm_per_s": 0.15, "Vzz_1e21_V_per_m2": 1.36, "asymmetry": 0.52, "Vzz_axis": "at right angles to c"}}}, "ground_state": {"method": "r²SCAN", "program": "dft", "energy_above_hull_meV_per_atom": 7, "magnetic_order": "none"}, "notes_on_the_results": {"notes": ["The parameters are for atoms at rest. Velocities are for the γ ray of 77.3 keV. The splitting has the sign of eQVzz, for the ground level's tabulated quadrupole moment Q of +547 mb (Stone, IAEA, INDC(NDS)-0833, 2021). A site's number counts its element's sites in the structure's order.", "At Au1 the isomer shift comes out as +4.41 mm/s.", "At Au2 the isomer shift comes out as +5.58 mm/s.", "At Au2, a coarser mesh of k-points changes the quadrupole splitting by 0.03 mm/s.", "By Löwdin's projections in the DFT code, Au1's d orbitals hold 9.59 electrons, and dxy + dx²−y² − (dxz + dyz)/2 − dz² is 0.00, with z along the axis of Vzz; Au2's d orbitals hold 9.55 electrons, and dxy + dx²−y² − (dxz + dyz)/2 − dz² is 0.00, with z along the axis of Vzz. These counts move charge from anions to cations, so they compare only between sites with like neighbours, and to about 0.03 electron. A positive imbalance makes Vzz more positive, but uneven p orbitals, which aren't counted, often outweigh it.", "The isomer shift is against a source in Pt, from the density at the nucleus by a straight line that is fitted to the measured shifts of 12 sites. It misses those by nearly a fifth of their range, so the shift isn't given as a value."]}, "run_times": {"this_property": ["r²SCAN single point with electric field gradients (10 atoms, 1,960 k-points): 3.0 min on 4 vCPUs (Intel Xeon).", "r²SCAN single point with electric field gradients on a coarser k-mesh as a check (10 atoms, 864 k-points): 32 s on 4 vCPUs (Intel Xeon).", "r²SCAN single point (10 atoms, 432 k-points): 37 s on 4 vCPUs (AMD EPYC).", "Together these used 17 vCPU-minutes."]}}